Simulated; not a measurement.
{"formula": "CaAlSiO4(OH)", "space_group": "P2_12_12_1", "property": "phonon spectrum", "method": {"name": "harmonic phonons by finite displacements in r²SCAN", "program": "The DFT code for the forces and phonopy 4.13 for the interpolation, with our own scripts for the force constants and sums", "known_error": "In our tests of r²SCAN on insulators without moments, the highest optical frequency at Γ, without any longitudinal shift, was typically 1.3% from the measured one (91 crystals) and the entropy at 298 K 1.2% (62), with nine in ten within about 6 and 4%, but one soft polar mode was 30% too low."}, "notes": ["The force constants are from frozen waves at 8 distinct wavevectors, on a superlattice that is at least 11 Å across.", "The LO–TO splitting is from Born charges and ε∞ found by perturbation theory with r²SCAN.", "The optical frequencies at Γ are without the shift of the longitudinal modes.", "The sums over the modes are given whether or not the crystal survives to each temperature, and leave out anharmonicity and thermal expansion.", "An instability between the calculated wavevectors could be missed, as could a weak one to a uniform strain.", "The Debye temperature is that of a Debye spectrum with the same mean frequency, and can lie far from the usual one, which rests on the sound waves.", "The dispersion's lines are in the reciprocal axes of the conventional cell, and run from Γ up to the wave that doubles the primitive cell. A point with * is interpolated, which is least sure for the lowest branches, and can make a real mode imaginary. At ζ = 0 the longitudinal modes have their shift for that direction. Only the lowest and the highest modes are listed, and … stands for the rest.", "Wavevectors q are in the reciprocal axes of the conventional cell.", "The remaining notes are on the crystal's structure and ground state.", "The gap in r²SCAN is typically 20 to 30% too narrow, by our tests."], "values": {"has_imaginary_modes": false, "highest_frequency_cm-1": 2796, "optical_frequencies_at_gamma_cm-1": [142, 153, 172, 172, 173, 176, 187, 194, 196, 198, 213, 219, 219, 223, 234, 245, 248, 252, 270, 275, 282, 283, 284, 287, 288, 301, 305, 312, 325, 327, 329, 330, 340, 343, 345, 350, 356, 359, 377, 386, 387, 399, 407, 412, 424, 428, 434, 440, 441, 444, 454, 466, 468, 483, 494, 496, 503, 514, 523, 525, 529, 546, 556, 556, 560, 569, 579, 583, 586, 599, 601, 611, 613, 648, 650, 725, 731, 782, 790, 807, 812, 858, 862, 873, 875, 879, 890, 899, 902, 928, 953, 963, 999, 1161, 1165, 1176, 1182, 1248, 1249, 1250, 1256, 2686, 2695, 2696, 2720], "highest_longitudinal_frequency_at_gamma_cm-1": 2796, "frequencies_at_zone_boundary_cm-1": {"q = (0, 0, 1/2)": [91, 91, 98, 98, 177, 177, 186, 186, 193, 193, 198, 198, 201, 201, 216, 216, 227, 227, 236, 236, 252, 252, 255, 255, 267, 267, 281, 281, 302, 302, 312, 312, 326, 326, 338, 338, 347, 347, 374, 374, 385, 385, 391, 391, 399, 399, 412, 412, 435, 435, 450, 450, 456, 456, 470, 470, 496, 496, 514, 514, 527, 527, 534, 534, 551, 551, 551, 551, 572, 572, 593, 593, 605, 605, 618, 618, 649, 649, 728, 728, 793, 793, 805, 805, 868, 868, 875, 875, 891, 891, 905, 905, 937, 937, 1018, 1018, 1169, 1169, 1182, 1182, 1249, 1249, 1253, 1253, 2703, 2703, 2707, 2707], "q = (0, 1/2, 0)": [105, 105, 113, 113, 161, 161, 177, 177, 187, 187, 195, 195, 199, 199, 204, 204, 233, 233, 247, 247, 265, 265, 271, 271, 294, 294, 295, 295, 303, 303, 305, 305, 326, 326, 335, 335, 345, 345, 354, 354, 387, 387, 393, 393, 399, 399, 414, 414, 428, 428, 445, 445, 450, 450, 467, 467, 490, 490, 516, 516, 519, 519, 527, 527, 549, 549, 563, 563, 572, 572, 586, 586, 606, 606, 613, 613, 648, 648, 744, 744, 802, 802, 824, 824, 861, 861, 877, 877, 889, 889, 905, 905, 955, 955, 986, 986, 1163, 1163, 1180, 1180, 1247, 1247, 1255, 1255, 2698, 2698, 2759, 2759], "q = (0, 1/2, 1/2)": [124, 124, 138, 138, 154, 154, 164, 164, 193, 193, 204, 204, 216, 216, 221, 221, 225, 225, 235, 235, 251, 251, 256, 256, 265, 265, 287, 287, 312, 312, 313, 313, 327, 327, 340, 340, 343, 343, 355, 355, 365, 365, 396, 396, 402, 402, 426, 426, 434, 434, 441, 441, 456, 456, 474, 474, 484, 484, 504, 504, 525, 525, 532, 532, 540, 540, 562, 562, 590, 590, 596, 596, 597, 597, 602, 602, 648, 648, 747, 747, 807, 807, 812, 812, 871, 871, 875, 875, 893, 893, 895, 895, 955, 955, 985, 985, 1173, 1173, 1173, 1173, 1247, 1247, 1254, 1254, 2715, 2715, 2726, 2726], "q = (1/2, 0, 0)": [133, 133, 143, 143, 155, 155, 174, 174, 182, 182, 192, 192, 210, 210, 223, 223, 232, 232, 240, 240, 270, 270, 282, 282, 294, 294, 302, 302, 312, 312, 321, 321, 336, 336, 340, 340, 355, 355, 376, 376, 386, 386, 393, 393, 401, 401, 421, 421, 429, 429, 439, 439, 450, 450, 472, 472, 477, 477, 497, 497, 515, 515, 526, 526, 534, 534, 551, 551, 574, 574, 581, 581, 587, 587, 606, 606, 701, 701, 711, 711, 787, 787, 804, 804, 860, 860, 862, 862, 905, 905, 933, 933, 947, 947, 980, 980, 1170, 1170, 1171, 1171, 1257, 1257, 1262, 1262, 2689, 2689, 2700, 2700], "q = (1/2, 0, 1/2)": [139, 139, 146, 146, 161, 161, 166, 166, 195, 195, 195, 195, 211, 211, 230, 230, 241, 241, 249, 249, 260, 260, 281, 281, 281, 281, 299, 299, 301, 301, 320, 320, 322, 322, 348, 348, 367, 367, 370, 370, 380, 380, 386, 386, 409, 409, 414, 414, 421, 421, 444, 444, 458, 458, 462, 462, 483, 483, 508, 508, 513, 513, 526, 526, 539, 539, 555, 555, 571, 571, 577, 577, 597, 597, 597, 597, 701, 701, 719, 719, 784, 784, 806, 806, 859, 859, 864, 864, 906, 906, 917, 917, 936, 936, 1000, 1000, 1170, 1170, 1171, 1171, 1257, 1257, 1262, 1262, 2695, 2695, 2696, 2696], "q = (1/2, 1/2, 0)": [142, 142, 149, 149, 157, 157, 167, 167, 190, 190, 205, 205, 222, 222, 227, 227, 246, 246, 247, 247, 254, 254, 270, 270, 297, 297, 302, 302, 313, 313, 313, 313, 337, 337, 348, 348, 359, 359, 359, 359, 379, 379, 382, 382, 409, 409, 416, 416, 433, 433, 444, 444, 458, 458, 463, 463, 477, 477, 485, 485, 519, 519, 520, 520, 550, 550, 550, 550, 573, 573, 574, 574, 594, 594, 599, 599, 700, 700, 700, 700, 803, 803, 809, 809, 860, 860, 862, 862, 910, 910, 931, 931, 947, 947, 977, 977, 1170, 1170, 1171, 1171, 1258, 1258, 1259, 1259, 2703, 2703, 2713, 2713], "q = (1/2, 1/2, 1/2)": [149, 149, 149, 149, 182, 182, 182, 182, 205, 205, 205, 205, 222, 222, 222, 222, 242, 242, 242, 242, 259, 259, 259, 259, 288, 288, 288, 288, 312, 312, 312, 312, 327, 327, 327, 327, 364, 364, 364, 364, 382, 382, 382, 382, 414, 414, 414, 414, 439, 439, 439, 439, 460, 460, 460, 460, 492, 492, 492, 492, 522, 522, 522, 522, 540, 540, 540, 540, 574, 574, 574, 574, 600, 600, 600, 600, 701, 701, 701, 701, 807, 807, 807, 807, 861, 861, 861, 861, 913, 913, 913, 913, 967, 967, 967, 967, 1171, 1171, 1171, 1171, 1258, 1258, 1258, 1258, 2708, 2708, 2708, 2708]}, "dispersion_cm-1": {"(ζ, 0, 0)": {"ζ = 0": [0, 0, 0, 142, 153, 171, 173, 173, 176, 187, 194, 198, 199, 213, 219, 219, 223, "…", 1271, 2686, 2695, 2696, 2722], "ζ = 1/4*": [68, 77, 121, 153, 158, 167, 169, 179, 181, 184, 193, 196, 208, 215, 219, "…", 1269, 2688, 2692, 2694, 2714], "ζ = 1/2": [133, 133, 143, 143, 155, 155, 174, 174, 182, 182, 192, 192, 210, 210, 223, 223, 232, 232, 240, 240, 270, 270, 282, 282, 294, 294, 302, 302, 312, 312, "…", 1171, 1171, 1257, 1257, 1262, 1262, 2689, 2689, 2700, 2700]}, "(0, ζ, 0)": {"ζ = 0": [0, 0, 0, 142, 153, 171, 173, 173, 176, 187, 194, 196, 198, 213, 219, 219, 234, "…", 1256, 2686, 2695, 2720, 2796], "ζ = 1/4*": [56, 58, 98, 139, 159, 159, 167, 174, 177, 189, 192, 195, 200, 208, 210, "…", 1256, 2691, 2697, 2732, 2785], "ζ = 1/2": [105, 105, 113, 113, 161, 161, 177, 177, 187, 187, 195, 195, 199, 199, 204, 204, 233, 233, 247, 247, 265, 265, 271, 271, 294, 294, 295, 295, 303, 303, "…", 1180, 1180, 1247, 1247, 1255, 1255, 2698, 2698, 2759, 2759]}, "(0, 0, ζ)": {"ζ = 0": [0, 0, 0, 142, 154, 172, 173, 173, 176, 187, 194, 196, 198, 213, 219, 219, 223, "…", 1256, 2695, 2696, 2710, 2720], "ζ = 1/4*": [48, 51, 97, 127, 137, 173, 178, 179, 182, 189, 192, 202, 207, 212, 217, "…", 1255, 2698, 2698, 2708, 2716], "ζ = 1/2": [91, 91, 98, 98, 177, 177, 186, 186, 193, 193, 198, 198, 201, 201, 216, 216, 227, 227, 236, 236, 252, 252, 255, 255, 267, 267, 281, 281, 302, 302, "…", 1182, 1182, 1249, 1249, 1253, 1253, 2703, 2703, 2707, 2707]}}, "density_of_states": {"bin_width_cm-1": 200, "percent_of_modes": [10, 31, 27, 7, 13, 4, 4, 0, 0, 0, 0, 0, 0, 4]}, "mean_frequency_cm-1": 604, "mean_frequency_by_element_cm-1": {"Ca": 237, "Al": 415, "H": 1632, "Si": 582, "O": 515}, "debye_temperature_of_the_mean_frequency_K": 1160, "widest_gap_cm-1": 1415, "branch_groups": [{"branches": 76, "range_cm-1": [0, 620], "kinetic_energy_percent": {"O": 61, "Ca": 16, "Al": 13}}, {"branches": 4, "range_cm-1": [647, 747], "kinetic_energy_percent": {"O": 52, "Al": 44}}, {"branches": 4, "range_cm-1": [782, 842], "kinetic_energy_percent": {"O": 76, "Si": 22}}, {"branches": 12, "range_cm-1": [857, 1032], "kinetic_energy_percent": {"O": 65, "Si": 33}}, {"branches": 4, "range_cm-1": [1161, 1186], "kinetic_energy_percent": {"H": 94}}, {"branches": 4, "range_cm-1": [1247, 1271], "kinetic_energy_percent": {"H": 94}}, {"branches": 4, "range_cm-1": [2686, 2796], "kinetic_energy_percent": {"H": 93}}], "zero_point_energy_meV_per_atom": 112.4, "vibrational_free_energy_meV_per_atom": {"50 K": 112, "100 K": 112, "200 K": 108, "298 K": 98, "600 K": 40, "1000 K": -87}, "vibrational_entropy_J_per_K_mol_atoms": {"50 K": 0.3, "100 K": 1.8, "200 K": 6.8, "298 K": 11.9, "600 K": 24.6, "1000 K": 35.8}, "isochoric_heat_capacity_J_per_K_mol_atoms": {"50 K": 0.8, "100 K": 4.2, "200 K": 10.7, "298 K": 15.0, "600 K": 20.7, "1000 K": 22.9}, "isochoric_specific_heat_at_298_K_J_per_g_K": 0.765, "mean_on_site_force_constant_N_per_m": {"Ca": 155, "Al": 331, "H": 191, "Si": 704, "O": 321}, "rms_displacement_along_one_axis_at_298_K_Å": {"Ca": 0.071, "Al": 0.062, "H": 0.122, "Si": 0.056, "O": 0.069}, "rms_displacement_along_one_axis_at_0_K_Å": {"Ca": 0.045, "Al": 0.044, "H": 0.114, "Si": 0.039, "O": 0.052}, "rms_displacement_by_axis_at_298_K_Å": {"Ca": {"a": 0.078, "b": 0.073, "c": 0.062}, "Al": {"a": 0.057, "b": 0.068, "c": 0.061}, "H": {"a": 0.129, "b": 0.107, "c": 0.128}, "Si": {"a": 0.056, "b": 0.058, "c": 0.054}, "O": {"a": 0.07, "b": 0.07, "c": 0.068}}}, "structure": {"cell": {"a": 5.68, "b": 7.048, "c": 8.529}, "sites": [["Ca", "4a", 0.0297, 0.1376, 0.3361], ["Al", "4a", 0.243, 0.2612, 0.9951], ["H", "4a", 0.0189, 0.9777, 0.0081], ["Si", "4a", 0.0124, 0.6192, 0.8099], ["O", "4a", 0.0046, 0.1039, 0.0652], ["O", "4a", 0.0101, 0.9286, 0.5715], ["O", "4a", 0.0726, 0.7878, 0.9316], ["O", "4a", 0.2322, 0.1475, 0.79], ["O", "4a", 0.2417, 0.6122, 0.6924]], "relaxed_in": "r²SCAN", "starting_structure": "a measured one from the Crystallography Open Database"}, "ground_state": {"method": "r²SCAN", "program": "dft", "energy_above_hull_meV_per_atom": 0, "magnetic_order": "none"}, "notes_on_the_results": {"notes": ["The zone's boundary is listed only where a wave doubles the cell. The softest mode there has 42% of its kinetic energy on O, 29% on Ca, 14% on Al and 14% on Si, and moves the atoms mostly along b."]}, "run_times": {"this_property": ["r²SCAN single point (36 atoms, 32 k-points): 28 s on 4 vCPUs (AMD EPYC).", "r²SCAN single point, 247 runs: from 8 s (36 atoms, 32 k-points) to 25 s (72 atoms, 16 k-points) on 16 vCPUs (AMD EPYC), summing to 67 min.", "r²SCAN DFPT permittivity and Born charges with their ground state (36 atoms, 24 k-points, further k-points of its own for the field's response): 19 s on 16 vCPUs (AMD EPYC).", "phonopy, phonon spectrum and thermal properties from given force constants (36 atoms): 12 s on 4 vCPUs (Intel Xeon).", "phonopy, phonon density of states from given force constants (36 atoms): 4 s on 4 vCPUs (Intel Xeon).", "phonopy, phonon dispersion from given force constants (36 atoms): 2 s on 4 vCPUs (Intel Xeon).", "Together these used 18 vCPU-hours."]}}